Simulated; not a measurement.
{"formula": "ScVO4", "space_group": "I4_1/amd", "property": "band gap", "method": {"name": "HSE06, without phonons or spin–orbit coupling, but for the values that name the coupling", "program": "dft", "known_error": "In our tests on 35 oxides of early transition metals to which it gave over 4 eV, HSE06's gap was always wider than the measured one, mostly an edge of absorption, by 1.0 eV on average."}, "structure": {"origin_choice": 2, "cell": {"a": 6.78, "c": 6.118}, "sites": [["Sc", "4a", 0, 0.75, 0.125], ["V", "4b", 0, 0.25, 0.375], ["O", "16h", 0, 0.0571, 0.197]], "relaxed_in": "r²SCAN", "starting_structure": "a measured one from the Crystallography Open Database"}, "values": {"band_gap_eV": 4.16, "gap_type": "direct", "valence_top_at": "Γ", "conduction_bottom_at": "Γ", "least_direct_gap_eV": 4.16, "band_gap_with_spin_orbit_eV": 4.16}, "measured": ["Measured: optical gap 3.49 eV (77 K, lowest band of the luminescence excitation spectrum)."], "ground_state": {"method": "r²SCAN", "program": "dft", "energy_above_hull_meV_per_atom": 0, "band_gap_eV": 3.02, "magnetic_order": "none"}, "notes_on_the_results": {"notes": ["Spin–orbit coupling doesn't change the gap in r²SCAN on this structure, and so is taken not to change HSE06's."]}, "run_times": {"this_property": ["HSE06 single point (12 atoms, 32 k-points): 15 s on 16 vCPUs (AMD EPYC).", "r²SCAN+SOC single point with band energies (12 atoms, 4×4×4 k-mesh, with a search for the band edges): 32 s on 16 vCPUs (Intel Xeon).", "Together these used 13 vCPU-minutes.", "Of these, the runs added for a study of the band edges with spin–orbit coupling used 8.5 vCPU-minutes."]}}